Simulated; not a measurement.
{"formula": "RhIrGe4", "space_group": "C2/c", "property": "electric field gradients and quadrupole couplings", "method": {"name": "r²SCAN", "program": "dft", "known_error": "In our tests on 74 crystals, 83 quadrupole couplings of various elements lay typically 10% from the measured ones, and within 25% four times in five, though small ones can be far off."}, "notes": ["Spin–orbit coupling is left out, which can move the gradients at and beside Ir. In our tests it moved some heavy elements' by next to nothing, and Bi's in Bi₂Se₃ by over half."], "caution": "Some of these results are doubtful; see the notes after them.", "values": {"sites": null}, "structure": {"cell": {"a": 8.343, "b": 8.343, "c": 7.215, "beta": 125.06}, "sites": [["Rh", "4e", 0, 0.1248, 0.25], ["Ir", "4e", 0, 0.625, 0.25], ["Ge", "8f", 0.1249, 0.1244, 0.9999], ["Ge", "8f", 0.1263, 0.3742, 0.4998]], "relaxed_in": "r²SCAN", "starting_structure": "a calculated one from the Alexandria database"}, "ground_state": {"method": "r²SCAN", "program": "dft", "energy_above_hull_meV_per_atom": 73, "magnetic_order": "none"}, "notes_on_the_results": {"notes": ["The gradients are for atoms at rest. Vzz is the tensor's principal value of largest size, in 10²¹ V/m², and η its asymmetry. C_Q is the size of eQVzz/h, for ¹⁹¹Ir, which has spin 3/2 and Q = +816 mb (Stone, IAEA, INDC(NDS)-0833, 2021). A site's number counts its element's sites in the structure's order. None is given as a value, since a gradient at Ir didn't settle.", "The gradient at Ir didn't settle, since its Vzz of about +0.61 changes by 0.49 on a coarser mesh of k-points.", "Vzz at other sites: Rh −0.19, Ge1 +0.89 (with η = 0.85, so of unsure sign), Ge2 +0.86 (with η = 0.85, so of unsure sign). Vzz at Rh is unsure, since it changes much with the k-points.", "At another element's site that isn't called unsure, a coarser mesh of k-points may change the gradient by up to a quarter, or by 0.04 × 10²¹ V/m² where it is small.", "The remaining notes are on the crystal's structure and ground state.", "The crystal's structure is within 0.1 Å of space group I4_1/amd."]}, "run_times": {"this_property": ["r²SCAN single point with electric field gradients, 2 runs (12 atoms, 800 eV cutoff): 36 s (420 k-points) and 1.8 min (972 k-points) on 16 vCPUs."]}}